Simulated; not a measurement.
{"formula": "Ti3AlC", "space_group": "Pm-3m", "property": "dilute substitutional solute", "of": {"solute": "Si"}, "method": {"name": "r²SCAN supercell, relaxed in a fixed cell and corrected for its strain", "program": "dft", "known_error": "In pure non-magnetic metals, plain r²SCAN missed 22 measured heats of solution by 0.13 eV on average and up to 0.5, 32 changes of volume by 0.6 Å³ and up to 3.8, with transition metals' the worst, and 18 bindings with a vacancy by 0.07 eV and up to 0.2, and all three heats at saturation were 0.3 to 0.7 eV too high; no compound was checked."}, "notes": ["One atom of Si took the place of one of Al or Ti or C in a supercell of 50 atoms that repeats every 9.3 Å, and the atoms were relaxed in the fixed cell. Each of three unlike sites was calculated.", "Only the kinds of vacancy beside the solute were calculated, and the host's commonest may be another."], "structure": {"cell": {"a": 4.167}, "sites": [["Ti", "3c", 0, 0.5, 0.5], ["Al", "1a", 0, 0, 0], ["C", "1b", 0.5, 0.5, 0.5]], "relaxed_in": "r²SCAN", "starting_structure": "a calculated one from the Materials Project"}, "values": {"replaces": "Al", "heat_of_solution_from_its_element_eV": -0.96, "chemical_potential_of_the_replaced_atom_for_that_heat_from_its_element_eV": -0.95, "heat_of_solution_at_saturation_eV": 1.04, "change_of_volume_Å3_per_solute_atom": -3.2, "strongest_binding_with_a_neighbouring_vacancy_eV": 0.41, "that_vacancy_is_of": "Ti"}, "ground_state": {"method": "r²SCAN", "program": "dft", "energy_above_hull_meV_per_atom": 0, "magnetic_order": "none"}, "notes_on_the_results": {"notes": ["Its heat of solution on Al is −0.96 eV, counted from Si (space group Fd-3m), so dissolving it gives off heat. That is for the growth of the host that favours the solute most, with a chemical potential, counted from the element at 0 K, of −0.95 eV for Al, in equilibrium with solid Ti₃Al from the Materials Project and solid Ti₃C₂ from Alexandria. The heat would be 1.93 eV on Ti and 2.03 eV on C, in the growth that favours each. So those differences needn't be site preferences. The Si prefers the site of Al to that of Ti by 2.97 eV where the host is grown poorest in Al or C, and the site of Al to that of Ti by 2.64 eV where it is poorest in Ti. At saturation the heat on Al is 1.04 eV, with chemical potentials, counted from the elements at 0 K, of −1.87 eV for Si and −0.82 eV for Al, in equilibrium with solid Ti₃SiC (structure by analogy). That heat depends on how stable solid Ti₃SiC really is, for which only a predicted structure was used. The higher the heat at saturation, the less dissolves.", "With the Si on Al, relaxing moves the nearest atoms: 12 Ti by 0.05 Å inwards on average. The Si stays on the site, and as nearest neighbours has 12 Ti at 2.87 to 2.91 Å. By the cell's stress and the host's bulk modulus, each atom of Si would shrink the crystal by 3.2 Å³, or 22% of a mean atom's volume. This state has no moments, and no run started with one on the solute.", "On Ti the Si would change the volume by −5.6 Å³, and has 2 C at 1.92 Å. On C it would change the volume by +20.4 Å³, and has 6 Ti at 2.26 Å.", "Its binding energy with a vacancy of Ti at 2.95 Å is 0.41 eV, so they attract. There the Si, which is on Al, moves 0.08 Å away from the empty site. With other neighbours it is 0.17 eV for Al at 4.17 Å. Each is counted from the solute and the vacancy in cells of their own, with every cell corrected for its strain. A lone vacancy takes 2.88 eV on Ti and 2.90 eV on Al, in the growth for which the heat of solution is given.", "No site between the atoms was calculated. Each cell was relaxed again after the Si, or a lone vacancy's neighbour, had been pushed 0.3 Å off its place, so that no symmetry could hold it. That gained no more than 0.02 eV. A lower form may still have been missed. Zero-point motion and the entropy of vibrations are left out."]}, "run_times": {"this_property": ["Choice of a supercell: 2 s on 16 vCPUs (Intel Xeon).", "r²SCAN single point, 17 runs: from 19 s (5 atoms, 2,400 k-points) to 3.1 min (49 atoms, 240 k-points) on 16 vCPUs (AMD EPYC), summing to 23 min.", "r²SCAN relaxation in a fixed cell, 21 runs (3×3×3 k-mesh): from 25 s (50 atoms, 4 steps) to 63 s (49 atoms, 6 steps) on 16 vCPUs (AMD EPYC), summing to 14 min.", "Together these used 10 vCPU-hours.", "Its runs, timed or not, include those on the perfect crystal, but not any shared ones behind its elements' energies and its competing phases."]}}